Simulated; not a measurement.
{"formula": "Si3N4", "space_group": "P6_3/m", "property": "surface energy and band edges", "of": {"face": "(1 0 -1 0)", "terminations": ["Si, with N at 0.95 Å beneath it as cut", "Si, with N at 0.45 Å beneath it as cut"]}, "method": {"name": "r²SCAN on a slab, with HSE06 for the band edges that are marked so", "program": "dft", "known_error": "In our tests on ten faces, ionisation energies were on average 0.4 eV off in HSE06 and 0.8 in r²SCAN, and up to 1.1 and 1.7 too low (MgO), and seven faces' affinities 0.3 and 0.4 eV off on average, and up to 0.9 and 1.2; the surface energy is untested."}, "notes": ["The band edges are the crystal's own, and leave out the face's states in the gap, which either side may hold.", "The cut breaks 13.6 Si–N (1.73 Å) bonds per nm², for the two new faces together.", "The slab's two sides differ, so its energy and stress are their means, and any pair of numbers is in the order of the terminations.", "The slab is bare and stoichiometric. A learned potential (PET-OMat) chose its cut and starting positions, from which r²SCAN relaxed it, with its middle held. A reconstruction may have been missed.", "The remaining notes are on the crystal's structure and ground state.", "The gap in r²SCAN is typically 20 to 30% too narrow, by our tests."], "caution": "Some of these results are doubtful; see the notes after them.", "structure": {"cell": {"a": 7.606, "c": 2.906}, "sites": [["Si", "6h", 0.1754, 0.406, 0.25], ["N", "2c", "1/3", "2/3", 0.25], ["N", "6h", 0.3303, 0.2991, 0.25]], "relaxed_in": "r²SCAN", "starting_structure": "a measured one from the Crystallography Open Database", "slab": {"atoms": 84, "thickness_A": 19.8, "surface_cell": {"a": 5.81, "b": 8.14, "gamma": 69.1}}}, "values": {"mean_surface_energy_J_per_m2": 2.6, "ionisation_energy_eV": [6.4, 7.04], "electron_affinity_eV": [1.41, 2.05], "ionisation_energy_hse06_eV": [6.93, 7.66], "electron_affinity_hse06_eV": [1.16, 1.89], "filled_surface_states_above_valence_top_eV": 0.77, "empty_surface_states_below_conduction_bottom_eV": 3.49, "mean_tensile_surface_stress_averaged_over_directions_N_per_m": -0.8, "outer_atoms_move_out_from_slab_middle_A": [{"Si": -0.42}, {"Si": -1.14}]}, "measured": ["Measured on Si3N4 (amorphous): electron affinity 2.1 eV.", "Measured on Si3N4 (amorphous): electron affinity 2 eV.", "Measured on Si3N4 (phase not stated): mean surface energy 1.8 J/m² (clean powder).", "Measured on Si3N4 (phase not stated): mean surface energy 1.8 J/m² (clean powder surface)."], "ground_state": {"method": "r²SCAN", "program": "dft", "energy_above_hull_meV_per_atom": 0, "magnetic_order": "none"}, "notes_on_the_results": {"notes": ["Relaxing forms new N–N bonds of 1.57 Å, and doubles the face's cell.", "It moves Si atoms by up to 1.3 Å, so the values are of a face that has rearranged, and may no longer end as it was cut.", "The slab has a gap of at most 0.8 eV, because its faces have states of their own or charge passes between them. Moments or a larger reconstruction could widen the gap and lower the energy.", "Those states suggest that broken Si–N bonds are left dangling, and a face that rebonds can have a far lower energy and other band edges."]}, "run_times": {"this_property": ["The learned potential PET-OMat, first guess at the structure, which DFT may not use (14 atoms): 10 s on 4 vCPUs (Intel Xeon).", "The learned potential PET-OMat, screening and relaxations of candidate slabs, 3 runs (at most 128 atoms): from 67 s (1 face) to 6.0 min (12 faces) on 16 vCPUs, summing to 9.5 min.", "r²SCAN relaxation in a fixed cell, 6 runs (cell with vacuum): from 19 s (56 atoms, 9 k-points, 4 steps) to 7.0 min (84 atoms, 16 k-points, 5 steps) on 16 vCPUs, summing to 14 min.", "r²SCAN single point, 11 runs: from 5 s (28 atoms, 150 k-points) to 3.7 min (84 atoms, 100 k-points, cell with vacuum) on 16 vCPUs, summing to 8.8 min.", "r²SCAN single point, 5 runs: from 3 s (14 atoms, 81 k-points) to 17 s (56 atoms, 4 k-points, cell with vacuum) on 4 vCPUs (Intel Xeon), summing to 56 s.", "r²SCAN single point with band energies, 3 runs (cell with vacuum): from 22 s (84 atoms, 9 k-points, bands at 8 k-points) to 2.4 min (70 atoms, 14 k-points, bands at 27 k-points) on 16 vCPUs (AMD EPYC), summing to 5.0 min.", "r²SCAN single point with band energies (14 atoms, 63 k-points, bands at 1 k-point): 4 s on 4 vCPUs (Intel Xeon).", "HSE06 single point with band energies (14 atoms, 63 k-points, bands at 3 k-points): 34 s on 16 vCPUs (AMD EPYC).", "HSE06 single point, 3 runs (cell with vacuum): from 1.7 min (42 atoms, 5 k-points) to 8.9 min (56 atoms, 9 k-points) on 16 vCPUs, summing to 13 min.", "Together these used 14 vCPU-hours.", "These runs were for 3 cuts of its faces together."]}}